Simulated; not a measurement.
{"property": "migration barrier, by several methods", "host": "BN", "host_structure": "zinc-blende", "defect": "interstitial Zr", "charge": 4, "unpaired_electrons": 0, "definition": "The highest point of the lowest path that was found on which the guest can travel without end in at least one direction, counted from the defect's lowest form (a form is a relaxed local minimum), at a fixed charge and spin. As for diffusion in equilibrium, the path needn't pass through that form, though a guest that starts there has to get out of it first. The guest may take a host atom's site while that atom stays beside it (within 3.3 Å for the lowest form, unless the path has a lower one, and about 4.7 Å on the way, or 0.3 Å more in the larger cell). It leaves out the energy to form the defect, and any trapping at others. That path is r²SCAN's, for travel in all three dimensions. A rough first look in r²SCAN tried the charges +4, +3 and +2. This one was taken as the lowest of those over part of the gap. It needn't be the stable one at a given Fermi level.", "in_every_method": "The structures are r²SCAN's, in fixed supercells on the host's r²SCAN lattice, and the other methods' values are at those. A method shares the doubts of those that it builds on. There is no zero-point, thermal or spin–orbit term, and the two functionals have no added dispersion term. The values are for supercells with no spin polarisation, and a state with opposite moments on two parts of the defect can be lower. A charged cell has a uniform background, and no correction, which would nearly cancel in a barrier.", "check_against_measurements": "Only the two functionals were set against measurements of anything like this defect. The search can miss a lower form or path, which no later method would mend, and a measured barrier can include trapping or be along a harder direction.", "methods": [{"method": "r²SCAN", "program": "dft", "how": "Plane-wave PAW DFT, on the host's r²SCAN lattice, with the supercell fixed and all atoms free. Forms were relaxed from many starts and joined by climbing-image elastic bands, in r²SCAN at 420 eV, in 128 sites with one mean-value k-point. The search then went on from its low forms and hops in 432 sites with the Γ point. In all it took 119 relaxations and 107 bands in r²SCAN. r²SCAN's barrier is from single points on the deciding structures, at 520 eV with one mean-value k-point. Those runs were made earlier, and aren't among the times below.", "known_error": "It missed 10 loosely measured barriers of interstitials, most in nitrides, by 0.43 eV on average (at worst 1.15 too low).", "doubts": ["Some of these results are doubtful; see the notes after them."], "barrier_eV": 3.83, "notes_on_the_results": {"doubts": ["In r²SCAN a form with the displaced host atom further from the guest, or the host further rearranged, lies up to 0.6 eV below the lowest compact form. It isn't the zero here, so the barrier may be too low by that much, or the defect may break up before it travels."]}}, {"method": "HSE06", "program": "dft", "how": "r²SCAN's value, plus the change from r²SCAN to HSE06 in self-consistent single points, in 128 sites at 520 eV with one mean-value k-point.", "known_error": "With its own structures it did about as well as r²SCAN on those.", "barrier_eV": 3.87}, {"method": "RPA+ on r²SCAN's orbitals", "program": "dft", "how": "r²SCAN's value, plus the change from r²SCAN to exact exchange with random-phase correlation and a local short-range correction, evaluated once on r²SCAN's orbitals. That is for the whole cell of 128 sites at 500 eV, without the cores' correlation, at the one k-point (½, ½, 0).", "known_error": "It wasn't checked on this sort of defect, and was no nearer than r²SCAN to other guests' measured barriers. Another k-point moved its change by up to 0.24 eV in a test with a small gap, and by 0.03 or less in four others.", "barrier_eV": 3.81, "each_run_with_its_scf": ["12.5 minutes on 32 vCPUs, with 22 GiB", "15.3 minutes on 32 vCPUs, with 22 GiB"]}, {"method": "RPA+ on HSE06's orbitals", "program": "dft", "how": "HSE06's value, plus the change from HSE06 to exact exchange with random-phase correlation and a local short-range correction, evaluated once on HSE06's orbitals. That is for the whole cell of 128 sites at 500 eV, without the cores' correlation, at the one k-point (½, ½, 0).", "known_error": "It wasn't checked on this sort of defect, and was no nearer than r²SCAN to other guests' measured barriers. Other k-points moved its change by up to 0.05 eV in five hops in Si and Ge.", "barrier_eV": 3.83, "each_run_with_its_scf": ["16.3 minutes on 32 vCPUs, with 28 GiB", "17.2 minutes on 32 vCPUs, with 27 GiB"]}, {"method": "CCSD(T) embedded in RPA+", "program": "dft", "how": "The value in RPA+ on HSE06's orbitals, plus the change when coupled cluster with singles, doubles and perturbative triples replaces it for 80 electrons on and around 1 Zr, 7 B and 9 N, in the same cell and at the same k-point. It keeps about 8 to 11 virtual natural orbitals for each occupied one, with an MP2 correction for more. The rest of the crystal stays in RPA+.", "known_error": "It wasn't checked on this sort of defect, and was no nearer than r²SCAN to other guests' measured barriers. A larger region or more virtual orbitals moved it by up to 0.03 eV in five simple closed-shell hops.", "barrier_eV": 3.85, "each_run_with_its_scf_and_rpa": ["77.5 minutes on 60 vCPUs, with 44 GiB", "72.5 minutes on 60 vCPUs, with 44 GiB"]}], "warnings_in_those_runs": {"correlation_precision": "With these settings, the correlated method runs partly below double precision."}, "structures": {"about": "r²SCAN's places in the smaller cell, in Å, of the atoms near the change, at the minimum and then at the saddle, where like atoms are paired by nearness. The saddle needn't lie beside the minimum, so the arrows needn't show a single hop, and an atom's periodic image may be nearer to the guest than the place that is shown. A star marks CCSD(T)'s region.", "unit_cell_ang": [[3.61, 0.0, 0.0], [0.0, 3.61, 0.0], [0.0, 0.0, 3.61]], "supercell_ang": [[0.0, 7.219, 7.219], [7.219, 0.0, 7.219], [7.219, 7.219, 0.0]], "atoms": ["Zr* 0.00 0.00 0.00 → -0.39 1.00 -0.49", "B* 1.86 -1.86 -1.81 → 1.10 -0.56 -0.25", "N* 1.13 -1.13 1.09 → 1.00 -0.97 1.02", "N* 1.15 1.06 -1.09 → 1.42 0.65 -0.90", "N* 2.74 -0.98 -0.94 → 2.84 -1.04 -0.93", "N* 0.98 -2.74 -0.94 → 0.97 -2.78 -0.92", "N* 0.98 -0.98 -2.69 → 0.98 -0.97 -2.75", "N* 2.73 -2.73 -2.69 → 2.76 -2.78 -2.74", "B* 1.92 -1.92 0.17 → 1.98 -2.05 -0.05", "N* -1.06 1.06 1.12 → -1.15 0.96 1.21", "N* -1.06 -1.15 -1.09 → -0.85 -1.01 -0.99", "B* 1.86 -3.82 -1.82 → 1.87 -3.69 -1.84", "B* 3.82 -1.86 -1.82 → 3.70 -1.92 -1.85", "B* 1.86 -1.86 -3.77 → 1.86 -1.89 -3.65", "N* -0.85 2.65 -0.90 → -0.80 2.83 -1.11", "B* 1.93 0.12 -1.88 → 2.03 -0.12 -1.97", "B* -0.12 -1.93 -1.88 → 0.06 -1.89 -1.87", "B -1.83 1.83 0.02 → -2.25 1.61 0.39", "B 0.07 1.83 -1.88 → -0.16 2.17 -2.29", "B -1.83 -0.07 -1.88 → -1.81 -0.12 -1.87", "N -0.84 0.84 -2.71 → -0.84 0.90 -2.74", "N -2.65 0.85 -0.90 → -2.69 0.85 -0.85", "B 1.92 -0.06 1.87 → 1.91 -0.02 1.88", "N 0.95 2.66 0.89 → 0.90 2.57 0.83", "B 1.92 1.83 -0.02 → 2.02 1.75 0.02", "N 2.76 0.85 0.89 → 2.83 0.85 0.94", "B 0.03 1.82 1.87 → 0.00 1.78 1.91", "B -1.82 -0.03 1.87 → -1.86 -0.11 1.93", "B -1.83 -1.92 -0.02 → -1.75 -1.86 0.00", "B 0.06 -1.92 1.87 → 0.02 -1.86 1.81", "B 3.72 0.00 0.05 → 3.73 -0.06 0.02", "B 0.06 3.57 -0.01 → 0.06 3.61 -0.06", "N -2.65 -0.95 0.89 → -2.68 -0.98 0.91", "N -0.85 -0.95 2.70 → -0.87 -0.95 2.71", "N 0.95 0.85 2.70 → 0.94 0.86 2.71", "N 4.58 -2.76 -0.91 → 4.57 -2.77 -0.92", "N 2.76 -4.58 -0.91 → 2.76 -4.57 -0.91", "N 4.58 -0.95 -2.72 → 4.56 -0.97 -2.72", "N 0.95 -4.58 -2.72 → 0.95 -4.57 -2.71", "N 2.80 -2.80 0.92 → 2.78 -2.78 0.91", "N 0.95 -2.76 -4.53 → 0.95 -2.79 -4.54", "N 2.76 -0.95 -4.53 → 2.75 -0.98 -4.53", "N -0.85 -2.76 0.89 → -0.84 -2.74 0.89", "N 2.80 0.87 -2.76 → 2.80 0.85 -2.76", "N -0.87 -2.80 -2.76 → -0.84 -2.76 -2.72", "B 3.67 -3.67 0.00 → 3.64 -3.65 -0.02", "B 3.67 -0.05 -3.62 → 3.65 -0.08 -3.61", "B 0.05 -3.67 -3.62 → 0.05 -3.66 -3.61", "N 0.96 2.69 -2.75 → 1.02 2.70 -2.78", "B 0.00 -3.73 0.05 → 0.04 -3.68 0.00", "B 0.00 0.00 -3.68 → 0.09 -0.06 -3.65", "B 3.72 -3.72 -3.67 → 3.64 -3.66 -3.65", "N -2.69 2.69 0.90 → -2.76 2.74 0.96"]}, "run_times": ["r²SCAN single point, in the DFT code, 2 runs (129 atoms): 8 to 9 s each on 16 vCPUs (AMD EPYC).", "HSE06 single point, in the DFT code, 2 runs (129 atoms): 26 s each on 16 vCPUs (AMD EPYC).", "RPA+ single point on r²SCAN's orbitals, in the DFT code, 2 runs (129 atoms): 751 to 921 s each on 32 vCPUs (AMD EPYC).", "RPA+ single point on HSE06's orbitals, in the DFT code, 2 runs (129 atoms): 980 to 1,035 s each on 32 vCPUs (AMD EPYC).", "CCSD(T) within RPA+ single point on HSE06's orbitals, in the DFT code, 2 runs (129 atoms): 4,349 to 4,651 s each on 60 vCPUs (Intel Xeon)."]}